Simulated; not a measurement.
{"defect": "Ca in place of Ga", "passivant": "H", "place": "3.3 Å into the GaN from interface 1, the Ga face, (0001), of GaN under Al₂O₃", "stack": "Al₂O₃ on GaN(0001)", "series": ["H beside an impurity on one Ga site of GaN (at Ga110) in a stack of Al₂O₃ on GaN(0001), by the impurity"], "model": "The clean cell has 285 atoms and is 11.5 × 11.5 Å in the plane. It repeats 13 Å of GaN and 11 Å of amorphous Al₂O₃, with no vacuum. The cell is a periodic stack of 13 Å of GaN(0001), at its own r²SCAN lattice in the plane, and 11 Å of amorphous Al₂O₃, of about 3.2 g/cm³. The channel's two faces have 14 Ga–O, 12 N–Al, 3 N–H and 1 Ga–H bonds. The film has just enough oxygen to close every shell. The learned potentials NEP89 and PET-MAD melted the film and cooled it over about 110 ps, with restraints that kept the faces' chosen bonds, the layers and a small dipole, and hindered its crystallising. It was chosen from several such quenches for a clean gap and a weak field in the channel, in r²SCAN. r²SCAN made and undid 24 defects in it, to let it settle, and relaxed its atoms and its period. A real interface has many local structures, and this is only one model. The disorder of so small a cell leaves a built-in field of about 0.9 V/nm in the film, in HSE06, which shifts its levels with depth. The Al₂O₃ has partly ordered, following the crystal, with its O in five planes, so it is no true glass, though its band edges are taken as the glass's.", "method": "Plane-wave PAW DFT in our DFT code, with waves that fade out about a cutoff of 510 eV and end at 561, the one k-point (¼, ¼, ¼) and 0.01 eV of Gaussian smearing. The meta-GGA r²SCAN and the screened hybrid HSE06 each relaxed all the atoms, at a fixed lattice. The learned potential PET-MAD, which knows no charge, relaxed 52 starts of the bare defect and 138 with the passivant, and proposed their forms. Rough neutral single points, and then the relaxed states' orbitals, suggested which charges could be stable with the Fermi level between about -0.3 and 3.5 eV on HSE06's scale below. No charge past ±4 was tried, nor past ±2 in a cell that differs from the clean one only by an O atom or an added H. r²SCAN relaxed the likeliest forms, and any that were built by rule, with the charge +3, +2, +1, 0 or −1 when bare and +4, +3, +2, +1 or 0 with the passivant. In each charge that the bare defect or the passivated one held, it also relaxed any new form among the lowest two that another learned potential found from those forms and 32 or more distortions. For the bare and the passivated defect that search had two rounds, whose starts and forms are counted together, repeats included. The second had more and other distortions, and handed up to twice as many forms to r²SCAN. Since the first binding energies suggested that the two cells had settled differently, each was then also started from the other's stable states, with the passivant taken out or put in as ions. HSE06 relaxed the lowest of them, and further starts. Each charge's lowest state was then solved again with a free spin and a search for lower electronic states. A charge counts only if it stays at the defect, and its periodic images are removed by this study's own solution of Komsa and Pasquarello's model for layered dielectrics. The single points are only of the charges that HSE06 holds. So small a cell can't show a shallow level. A layer's band edges are calculated apart, in the same functional on a k-mesh, and lined up by the potential at its inner atoms. They are the bulk material's, and lack a thin layer's confinement, though a monolayer's are those of the lone sheet. A crystal's have r²SCAN's shift from spin–orbit coupling, which nothing else has, and a glass's lie in the tails of its bands. No energy has vibrations or temperature.", "known_errors": "Against 10 measured activation energies of H₂'s reaction with dangling bonds and of the H's loss, with zero-point terms, HSE06 was 0.35 eV off on average (16% of their size). That missed our marks, but beat predicting no change between like cases. The others' mean misses were: HISS 0.36 eV (17%), r²SCAN 0.39 eV (18%). At the Si and Ge of a channel, its barriers counted from H₂ in the gas were on average 0.33 eV too low (21%), and its energies to free an H atom 0.48 eV too high (18%). Some of the measured barriers count from H₂ dissolved in the oxide, which could move that first error by 0.1 eV (6%) either way. Those are all in Si, SiGe, SiC or SiO₂, and no other material's, passivant's or step's energy was checked. r²SCAN's anharmonic X–H stretches were on average 2.6% from 12 measured ones, some of them on free surfaces. That failed our check, as it did no better between like cases than predicting no change. Against 10 measured levels of dangling bonds at Si and SiC under SiO₂, HSE06 was 0.58 eV off on average (28% of the gap). That failed our check, as it did no better between like cases than predicting no change. On Si its +1/0 levels were on average 0.31 eV too low (28%), and its 0/−1 levels 0.13 eV too high (12%). On SiC those of a C adatom over a second-layer C, which may not be the measured centre, were 2.01 eV too high (62%). On the hollow site, which was tried afterwards, its +1/0 level was 0.43 eV too low (13%), and its 0/−1 level 0.92 eV too high (28%). Against 46 measured levels of main-group defects in bulk crystals, placed in the middle of such stacks' channels, HSE06 gave a value for 43, and was 0.13 eV off on average (7% of the gap). That missed our marks, but beat predicting no change between like cases. Against 24 measured levels of transition metals placed likewise, HSE06 was 0.18 eV off on average (13% of the gap). That passed our check. Against 9 measured levels in insulators, which are less surely assigned, HSE06 gave a value for 7, and was 0.54 eV off on average (8% of the insulator's calculated gap), mostly too low. That missed our marks, but beat predicting no change between like cases. Against 36 measured valence offsets at insulators, HSE06 was 0.73 eV off on average (36% of their size), mostly too low. That missed our marks, but beat predicting no change between like cases. HSE06's isotropic hyperfine couplings were a median of 22% from 9 measured ones. That missed our marks, but beat predicting no change between like cases. This stack's HSE06 barrier for holes from GaN into amorphous Al₂O₃, at its (0001) face, is 0.65 eV (60%) under the median of 5 laboratories' measurements, which span 1.4 eV. This stack's HSE06 barrier for holes from GaN into amorphous Al₂O₃, at its (000-1) face, is 0.56 eV (28%) under one laboratory's measurement. This stack's HSE06 barrier for electrons from GaN into amorphous Al₂O₃, at its (0001) face, is 0.40 eV (18%) under one laboratory's measurement. A 4×4 k-mesh moved r²SCAN's formation energies of seven defects by up to 0.03 eV (about 1%) in a stack on Si that is 12 Å wide, and a Si vacancy's by 0.18 eV (about 5%) in one of 11 Å. The search for forms had one round unless the method says two, and it can miss a lower one, above all in a glass. After one round, a harder search put some charge over 0.1 eV lower in r²SCAN in 18 of 70 random defects, by 0.55 eV on average (19% of those formation energies) and up to 1.3. After two, a third round did so in 8 of 50 others, by 0.47 eV on average (23% of those formation energies) and up to 1.0. A state with fewer than two unpaired electrons had our DFT code's light search for lower electronic states, and its standard one lowered none of 180 such states. In 139 defects, VASP's r²SCAN levels on the same structures differed by 0.02 eV on average (0.8% of the first layer's HSE06 gap). In 73 cases drawn at random, a wider search from another seed found a passivated form over 0.1 eV lower in r²SCAN for 21, by up to 3.44 eV (74% of its binding energy). In 69 cases, VASP's r²SCAN binding energy on the same structures differed by 0.03 eV on average (0.5%).", "notes": ["The lone interstitial: In HSE06's charge +1 it brings the new bonds N14–Ga59 and N74–H286. In HSE06's charge −1 it brings the new bonds Ga46–H286, Ga48–H286 and Ga58–H286.", "Bare: In HSE06's charge +1 the stack's own anions have bonded to each other (N125–O151), which takes two holes. A level that makes such a bond may be the stack's own, and the search reaches it beside only some defects.", "With the passivant: In HSE06's charge +2 the stack's own anions have bonded to each other (N125–O151), which takes two holes. A level that makes such a bond may be the stack's own, and the search reaches it beside only some defects.", "With the passivant: In charge 0 it lies 1.6 Å into the GaN from interface 1, the Ga face, (0001), of GaN under Al₂O₃."], "conventions": "Edges, levels and orbitals count from each functional's own valence edge of GaN, where that layer comes nearest to the bare defect, though a lone interstitial inside that layer counts from the edge at its own place. A built-in field makes that edge vary with depth, which moves any energy that changes the charge. A binding energy is what it takes to remove the passivant, and a reaction energy is negative where passivation gives energy off. An energy at an edge or at mid-gap has the Fermi level there in GaN, and each defect in its lowest held charge. Atoms keep their numbers in the clean stack, added ones follow those, and z runs across the layers. Each near atom is at its periodic image nearest the defect, so a bond may cross the cell's edge. An IAO charge is an atom's charge in our DFT code's intrinsic atomic orbitals.", "band_edges_eV": {"HSE06": {"GaN": {"valence": 0.0, "conduction": 3.21}, "amorphous Al₂O₃": {"valence": -0.4, "conduction": 5.04}}, "HISS": {"GaN": {"valence": 0.0, "conduction": 4.06}, "amorphous Al₂O₃": {"valence": -0.64, "conduction": 5.87}}, "TASK": {"GaN": {"valence": 0.0, "conduction": 3.11}, "amorphous Al₂O₃": {"valence": -0.24, "conduction": 5.88}}, "r²SCAN": {"GaN": {"valence": 0.0, "conduction": 2.36}, "amorphous Al₂O₃": {"valence": -0.13, "conduction": 4.24}}, "G₀W₀ from HSE06, in the bulk crystal, on HSE06's scale, with no like correction to the defect's levels": {"known_error": "G₀W₀'s edges aren't shown to be better than the hybrids'. It has no vertex terms or vibrations, its gap of Si is 1.41 eV, or 26% over the 1.12 measured at room temperature, and a start from r²SCAN made seven crystals' gaps 6 to 15% narrower.", "GaN": {"valence": -0.8, "conduction": 3.11}}}, "binding_energy_eV": {"against a free H atom": {"with both in charge +1": {"HSE06": 3.27, "HISS": 3.3, "r²SCAN": 3.52}, "with both in charge 0": {"HSE06": 3.97, "HISS": 4.08, "r²SCAN": 3.86}, "at the valence edge": {"HSE06": 3.81, "HISS": 4.23, "r²SCAN": 3.84}, "at mid-gap": {"HSE06": 3.12, "HISS": 3.16, "r²SCAN": 3.0}, "at the conduction edge": {"HSE06": 1.52, "HISS": 1.13, "r²SCAN": 1.82}}, "against interstitial H, as found at one place 5.1 Å into the GaN": {"at the valence edge, where HSE06 gives that the charge +1": {"HSE06": 0.75, "r²SCAN": 1.32}, "at mid-gap, where HSE06 gives that the charge +1": {"HSE06": 1.67, "r²SCAN": 1.66}, "at the conduction edge, where HSE06 gives that the charge −1": {"HSE06": 0.98, "r²SCAN": 1.43}}}, "reaction_energy_at_mid-gap_eV": {"exchanging atoms with H₂ molecules": {"HSE06": -0.86, "HISS": -0.9, "r²SCAN": -0.67}}, "effect on the gap of GaN": {"bare, it has a deep level in the gap; with the passivant, it has a deep level in the gap": ["HSE06", "HISS"], "bare, it has a deep level in the gap; with the passivant, it is neutral across the gap": ["TASK", "r²SCAN"]}, "lowest_held_charges_as_the_Fermi_level_rises_through_that_gap": {"bare": {"HSE06": ["+1", "−1"], "HISS": ["+1", "−1"], "TASK": ["0", "−1"], "r²SCAN": ["+1", "0", "−1"]}, "passivated": {"HSE06": ["+2", "0"], "HISS": ["+2", "0"], "TASK": ["0"], "r²SCAN": ["0"]}}, "charge_transition_levels_eV": {"bare": {"+1/0, which are never the lowest together in HSE06": {"HSE06": 0.8, "HISS": 1.15, "TASK": -0.03, "r²SCAN": 0.02}, "+1/−1": {"HSE06": 0.78, "HISS": 1.13, "TASK": 0.13, "r²SCAN": 0.17}, "0/−1, which are never the lowest together in HSE06": {"HSE06": 0.76, "HISS": 1.1, "TASK": 0.29, "r²SCAN": 0.33}}, "passivated": {"+2/+1, which are never the lowest together in HSE06": {"HSE06": 0.54, "HISS": 0.93, "TASK": -0.32, "r²SCAN": -0.25}, "+2/0": {"HSE06": 0.32, "HISS": 0.65, "TASK": -0.34, "r²SCAN": -0.29}, "+1/0, which are never the lowest together in HSE06": {"HSE06": 0.09, "HISS": 0.37, "TASK": -0.36, "r²SCAN": -0.32}}}, "agreement_of_the_functionals": {"spread_of_the_binding_energy_at_mid-gap": "0.16 eV, or 5% of HSE06's binding energy", "all_give_the_reaction_with_the_elements_one_sign": true}, "bare_at_mid-gap_in_HSE06": [{"charge": "−1", "net_spin_moment_mu_B": 0, "atoms": [{"atom": "Ca286", "bonds_angstrom": {"N94": 2.221, "N91": 2.222, "N98": 2.225, "N125": 2.247}, "bond_angles_degrees": [107.4, 107.5, 108.5, 109.7, 110.8, 112.9], "iao_charge": 1.81}], "new_bonds_angstrom": {"N91–Ca286": 2.22, "N94–Ca286": 2.22, "N98–Ca286": 2.22, "N125–Ca286": 2.25}, "largest_move_of_a_host_atom_angstrom": {"within 5 Å": 0.29, "beyond": 0.09}, "included_correction_for_periodic_images_eV": 0.08}], "passivated_in_HSE06": [{"charge": "+2", "net_spin_moment_mu_B": 0, "atoms": [{"atom": "Ca286", "bonds_angstrom": {"N94": 2.214, "N91": 2.23, "N98": 2.312, "N125": 2.578}, "bond_angles_degrees": [99.8, 104.1, 105.5, 110.9, 111.6, 122.3], "iao_charge": 1.84}, {"atom": "H287", "bonds_angstrom": {"N98": 1.021}, "iao_charge": 0.3}, {"atom": "O151", "bonds_angstrom": {"N125": 1.522, "Ga136": 1.924, "Al230": 2.154}, "bond_angles_degrees": [71.7, 123.7, 139.1], "iao_charge": -0.48, "iao_charge_in_the_clean_stack": -0.84}, {"atom": "Al275", "bonds_angstrom": {"O267": 1.862, "O176": 1.891, "O165": 1.92, "O154": 1.926, "O197": 1.974}, "iao_charge": 1.31, "iao_charge_in_the_clean_stack": 1.28}, {"atom": "Al173", "bonds_angstrom": {"O201": 1.778, "O221": 1.818, "O265": 1.828, "O172": 1.829}, "bond_angles_degrees": [98.2, 98.5, 105.9, 106.4, 114.9, 128.8], "iao_charge": 1.33, "iao_charge_in_the_clean_stack": 1.32}, {"atom": "O263", "bonds_angstrom": {"Al248": 1.756, "Al252": 1.759}, "bond_angles_degrees": [147.3], "iao_charge": -0.91, "iao_charge_in_the_clean_stack": -0.89}], "new_bonds_angstrom": {"N91–Ca286": 2.23, "N94–Ca286": 2.21, "N98–Ca286": 2.31, "N98–H287": 1.02, "N125–O151": 1.52, "N125–Ca286": 2.58}, "broken_bonds_angstrom": {"O151–Al275": 2.55, "Al173–O263": 2.51}, "largest_move_of_a_host_atom_angstrom": {"within 5 Å": 0.83, "beyond": 0.33}, "included_correction_for_periodic_images_eV": 0.3}, {"charge": "+1", "net_spin_moment_mu_B": 1, "atoms": [{"atom": "Ca286", "bonds_angstrom": {"N94": 2.212, "N91": 2.213, "N98": 2.292, "N125": 2.353}, "bond_angles_degrees": [103.2, 106.1, 108.2, 109.0, 111.1, 118.1], "iao_charge": 1.83}, {"atom": "H287", "bonds_angstrom": {"N98": 1.019}, "iao_charge": 0.3}, {"atom": "N125", "bonds_angstrom": {"Ga143": 1.946, "Ga139": 1.951, "Ga136": 1.972, "Ca286": 2.353}, "bond_angles_degrees": [95.3, 98.3, 104.5, 114.1, 117.3, 120.7], "iao_charge": -0.79, "iao_charge_in_the_clean_stack": -0.85}, {"atom": "O151", "bonds_angstrom": {"Ga136": 1.915, "Al230": 1.946, "Al275": 2.018}, "bond_angles_degrees": [94.3, 132.0, 133.4], "iao_charge": -0.7, "iao_charge_in_the_clean_stack": -0.84}], "new_bonds_angstrom": {"N91–Ca286": 2.21, "N94–Ca286": 2.21, "N98–Ca286": 2.29, "N98–H287": 1.02, "N125–Ca286": 2.35}, "largest_move_of_a_host_atom_angstrom": {"within 5 Å": 0.45, "beyond": 0.11}, "hirshfeld_spins": {"N125": 0.56, "O151": 0.3}, "hyperfine_couplings_MHz": [{"atom": "O151", "isotope": "O-17", "isotropic": -60.5, "principal_values": [-169.5, -6.1, -5.8]}, {"atom": "N125", "isotope": "N-14", "isotropic": 30.9, "principal_values": [-0.7, -0.5, 93.8]}, {"atom": "Ga143", "isotope": "Ga-69", "isotropic": -68.7, "principal_values": [-72.0, -69.3, -65.0]}, {"atom": "Ga139", "isotope": "Ga-69", "isotropic": -55.5, "principal_values": [-58.7, -55.9, -51.9]}], "localised_orbitals": [{"eV": 1.34, "spin": "down", "filling": 0.0, "share_on_the_near_atoms": 0.6, "largest_shares": {"N125": 0.51, "O151": 0.28}}], "included_correction_for_periodic_images_eV": 0.1}, {"charge": "0", "net_spin_moment_mu_B": 0, "atoms": [{"atom": "Ca286", "bonds_angstrom": {"N91": 2.223, "N94": 2.223, "N98": 2.228, "N125": 2.328}, "bond_angles_degrees": [103.0, 104.0, 105.1, 110.9, 114.5, 118.1], "iao_charge": 1.82}, {"atom": "H287", "bonds_angstrom": {"N125": 1.03}, "iao_charge": 0.33}], "new_bonds_angstrom": {"N91–Ca286": 2.22, "N94–Ca286": 2.22, "N98–Ca286": 2.23, "N125–Ca286": 2.33, "N125–H287": 1.03}, "largest_move_of_a_host_atom_angstrom": {"within 5 Å": 0.55, "beyond": 0.13}, "included_correction_for_periodic_images_eV": -0.01, "near_atoms_angstrom": {"N125": [0.05, -0.09, 0.65], "Ca286": [-0.01, 0.05, -1.68], "H287": [0.01, -0.05, 1.68], "Ga136": [-1.4, 1.32, 0.94], "Ga143": [1.9, 0.59, 0.81], "Ga139": [-0.49, -1.99, 0.84], "O151": [-1.09, 0.76, 2.75], "N94": [-0.48, -1.92, -2.58], "N98": [1.93, 0.63, -2.62], "N91": [-1.45, 1.47, -2.6], "O158": [1.8, 0.81, 2.7], "O154": [-0.57, -2.22, 2.74], "Ga114": [3.11, -0.68, -1.97], "Ga120": [-3.11, 0.86, -1.93], "Ga106": [-0.92, 3.13, -1.88], "Ga107": [2.22, 2.36, -1.92], "Al230": [0.35, 1.13, 3.96], "Al275": [-1.72, -0.83, 3.68], "O197": [-0.09, -0.43, 4.79]}}], "hydrogen's_vibrations_in_r²SCAN": {"charge": "0", "stretches_with_only_that_bond's_atoms_moving_per_cm": [{"bond": "N125–H287", "length_angstrom": 1.03, "with_H": {"harmonic": 3213, "anharmonic_fundamental": 3010}, "with_D": {"harmonic": 2347, "anharmonic_fundamental": 2239}}], "harmonic_modes_of_its_H_with_all_other_atoms_held_per_cm": [1000, 1165, 3119], "their_zero_point_energy_eV": {"H": 0.328, "D": 0.232}}, "higher_forms_with_the_passivant": {"charge +2": {"HSE06": [{"eV_higher": 0.2, "net_spin_moment_mu_B": 0, "new_bonds_angstrom": {"N91–Ca286": 2.27, "N94–Ca286": 2.19, "N98–H287": 1.02, "N125–O151": 1.5, "N125–Ca286": 2.35, "Ca286–H287": 2.02}, "broken_bonds_angstrom": {"O151–Al275": 2.48, "Al173–O263": 2.54}}], "r²SCAN": [{"eV_higher": 0.18, "net_spin_moment_mu_B": 0, "new_bonds_angstrom": {"N91–Ca286": 2.28, "N94–Ca286": 2.19, "N98–H287": 1.02, "N125–O151": 1.54, "N125–Ca286": 2.35, "Ca286–H287": 2.02}, "broken_bonds_angstrom": {"O151–Al275": 2.43, "Al173–O263": 2.52}}, {"eV_higher": 0.28, "net_spin_moment_mu_B": 0, "new_bonds_angstrom": {"N91–Ca286": 2.28, "N94–H287": 1.02, "N98–Ca286": 2.2, "N125–O151": 1.54, "N125–Ca286": 2.37, "Ca286–H287": 2.01}, "broken_bonds_angstrom": {"O151–Al275": 2.44, "Al173–O263": 2.52}}, {"eV_higher": 0.79, "net_spin_moment_mu_B": 0, "new_bonds_angstrom": {"N91–Ca286": 2.24, "N94–Ca286": 2.22, "N98–Ca286": 2.25, "N125–O151": 1.56, "N125–Ca286": 2.54, "N129–H287": 1.02}, "broken_bonds_angstrom": {"Ga114–N129": 2.87, "O151–Al275": 2.42, "Al173–O263": 2.54}}]}, "charge +1": {"r²SCAN": [{"eV_higher": 0.44, "net_spin_moment_mu_B": 1, "new_bonds_angstrom": {"N91–Ca286": 2.17, "N94–Ca286": 2.25, "N98–H287": 1.02, "N125–Ca286": 2.22, "Ca286–H287": 2.0}}, {"eV_higher": 0.49, "net_spin_moment_mu_B": 1, "new_bonds_angstrom": {"N91–H287": 1.02, "N94–Ca286": 2.18, "N98–Ca286": 2.25, "N125–Ca286": 2.22, "Ca286–H287": 1.99}}, {"eV_higher": 1.04, "net_spin_moment_mu_B": 1, "new_bonds_angstrom": {"N91–Ca286": 2.22, "N94–Ca286": 2.2, "N95–H287": 1.05, "N98–Ca286": 2.27, "Ga107–H287": 1.88, "N125–Ca286": 2.33}}, {"eV_higher": 1.08, "net_spin_moment_mu_B": 1, "new_bonds_angstrom": {"N91–Ca286": 2.24, "N92–H287": 1.02, "N94–Ca286": 2.22, "N98–Ca286": 2.22, "Ga106–H287": 1.9, "N125–Ca286": 2.32}, "broken_bonds_angstrom": {"N92–Ga106": 2.75}}]}, "charge 0": {"r²SCAN": [{"eV_higher": 0.25, "net_spin_moment_mu_B": 0, "new_bonds_angstrom": {"N91–Ca286": 2.29, "N91–H287": 1.02, "N94–Ca286": 2.22, "N98–Ca286": 2.23, "N125–Ca286": 2.25}}, {"eV_higher": 0.93, "net_spin_moment_mu_B": 0, "new_bonds_angstrom": {"N91–Ca286": 2.18, "N94–Ca286": 2.24, "N98–H287": 1.02, "N125–Ca286": 2.18, "Ca286–H287": 1.98}}, {"eV_higher": 1.39, "net_spin_moment_mu_B": 0, "new_bonds_angstrom": {"N91–Ca286": 2.23, "N92–H287": 1.02, "N94–Ca286": 2.22, "N98–Ca286": 2.23, "Ga106–H287": 1.91, "N125–Ca286": 2.24}, "broken_bonds_angstrom": {"N92–Ga106": 2.79}}]}}, "charges_tried_and_not_held_with_the_passivant": {"r²SCAN": {"+4": "a hole lay in the stack's own filled states, wholly or in part", "+3": "a hole lay in the stack's own filled states, wholly or in part"}}, "run_times": ["r²SCAN relaxation in our DFT code, 30 runs (285 to 286 atoms): 75 to 786 s each on 16 vCPUs (AMD EPYC, AMD EPYC 9755, AMD EPYC 9R45, Intel Xeon, Intel Xeon 6975P-C).", "search of the defect's forms with the learned potential PET-MAD, 6 runs (285 to 286 atoms): 191 to 794 s each on 16 vCPUs (AMD EPYC, Intel Xeon).", "r²SCAN single point with a search for lower states in our DFT code, 4 runs (285 to 286 atoms): 141 to 457 s each on 16 vCPUs (AMD EPYC, AMD EPYC 9755, Intel Xeon).", "r²SCAN rough single points on the proposed forms in our DFT code, 13 runs (285 to 286 atoms): 109 to 297 s each on 16 vCPUs (AMD EPYC, AMD EPYC 9755, Intel Xeon, Intel Xeon 6975P-C, Intel Xeon Platinum 8488C).", "r²SCAN relaxation in our DFT code, 71 runs (285 to 286 atoms): 11 to 39 s each on one H100.", "relaxations with a learned potential, and not DFT, 19 runs (285 to 286 atoms): 4 to 20 s each on one shared H100.", "r²SCAN single point with a search for lower states in our DFT code, 7 runs (285 to 286 atoms): 13 to 24 s each on one H100.", "HSE06 relaxation in our DFT code, 4 runs (285 to 286 atoms): 310 to 690 s each on 16 vCPUs (AMD EPYC, Intel Xeon).", "HSE06 single point with a search for lower states in our DFT code, 4 runs (285 to 286 atoms): 611 to 1,440 s each on 32 vCPUs (AMD EPYC, Intel Xeon).", "HSE06 relaxation in our DFT code, 8 runs (285 to 286 atoms): 15 to 31 s each on one H100.", "HSE06 single point with a search for lower states in our DFT code, 6 runs (285 to 286 atoms): 41 to 53 s each on one H100.", "HISS single point with a search for lower states in our DFT code, 6 runs (285 to 286 atoms): 54 to 71 s each on one H100.", "HISS single point with a search for lower states in our DFT code (285 atoms): 607 s on 32 vCPUs (AMD EPYC).", "TASK single point with a search for lower states in our DFT code, 6 runs (285 to 286 atoms): 13 to 18 s each on one H100.", "TASK single point with a search for lower states in our DFT code (285 atoms): 132 s on 16 vCPUs (AMD EPYC).", "r²SCAN displacements of hydrogen in our DFT code (286 atoms): 875 s on 16 vCPUs (AMD EPYC 9755).", "HSE06 relaxation in our DFT code (286 atoms): 382 s on 32 vCPUs (AMD EPYC)."]}